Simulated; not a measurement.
{"formula": "Mg3Pd5Ag", "space_group": "P6_3/mcm", "property": "electric field gradients and quadrupole couplings", "method": {"name": "r²SCAN", "program": "our DFT code", "known_error": "In our tests on 74 crystals, 83 quadrupole couplings of various elements lay typically 10% from the measured ones, and within 25% four times in five, though small ones can be far off."}, "notes": ["The gradients are for atoms at rest. Vzz is the tensor's principal value of largest size. A coupling is the size of eQVzz/h, for the isotope's tabulated quadrupole moment Q (Stone, IAEA, INDC(NDS)-0833, 2021). A site's number counts its element's sites in the structure's order."], "caution": "Some of these results are doubtful; see the notes after them.", "structure": {"cell": {"a": 7.748, "c": 5.443}, "sites": [["Mg", "6g", 0.3541, 0, 0.25], ["Pd", "4d", "1/3", "2/3", 0], ["Pd", "6g", 0.6814, 0, 0.25], ["Ag", "2b", 0, 0, 0]], "relaxed_in": "r²SCAN", "starting_structure": "a calculated one from the Alexandria database"}, "values": {"sites": {"Mg": {"Vzz_1e21_V_per_m2": 0.4, "asymmetry": 0.77, "Vzz_axis": "along c (towards a neighbouring Pd)", "isotope": "25Mg", "quadrupole_coupling_size_MHz": 1.91, "highest_NQR_line_MHz": 0.526}, "Pd1": {"Vzz_1e21_V_per_m2": -3.81, "asymmetry": 0.0, "isotope": "105Pd", "quadrupole_coupling_size_MHz": 60.7, "highest_NQR_line_MHz": 18.2}, "Pd2": {"Vzz_1e21_V_per_m2": 2.23, "asymmetry": 0.81, "isotope": "105Pd", "quadrupole_coupling_size_MHz": 35.6, "highest_NQR_line_MHz": 9.72}, "Ag": {"Vzz_1e21_V_per_m2": null}}}, "ground_state": {"method": "r²SCAN", "program": "our DFT code", "energy_above_hull_meV_per_atom": 46, "magnetic_order": "none"}, "notes_on_the_results": {"notes": ["In 10²¹ V/m², Vzz comes out as −0.21 (asymmetry 0.00) at Ag. That isn't given as a value, since it changes much with the k-points.", "The gradient at Pd1 and Pd2 is what is left of large parts that cancel. In our repeats of gradients over 0.3 × 10²¹ V/m² that passed our other checks, our DFT code's and VASP's sizes differed by over a quarter at 3 of 36 sites of Pd and 12 of 55 of Pt.", "At Pd1 and Pd2, a coarser mesh of k-points may change the gradient by up to a quarter, or by 0.04 × 10²¹ V/m² where it is small.", "Where the asymmetry is near 1, Vzz's sign and axis say little."]}, "run_times": {"this_property": ["Our DFT code, r²SCAN single point with electric field gradients, 2 runs (18 atoms): 22 s (441 k-points) and 44 s (972 k-points) on 16 vCPUs (Intel Xeon)."]}}